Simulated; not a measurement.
{"formula": "Y3PtSi3", "space_group": "C2/m", "property": "orbital make-up of the electronic states", "method": {"name": "r²SCAN, with Löwdin's projections of the states", "program": "our DFT code", "known_error": "In our tests on 61 crystals, our DFT code and VASP agreed within 0.05 eV on a centre and 1 point on a share nine times in ten, but another choice of orbitals often changes a share by 10 to 60% of itself, and typically moves a centre by 0.1 eV, or by 0.3 for an early metal's d and 0.7 for a metal's p."}, "notes": ["Our DFT code projects the states on free atoms' orbitals, made orthogonal by Löwdin's method, and our own script averages over energy, so counts and shares are approximate.", "A shell's centre is the mean energy of the middle 80% of its filled states, over all its element's atoms, and its marks are the means around their 10% and 90% points. Its count includes its share of the bonds, so a formally empty shell has one too.", "Energies are from the Fermi level, and states are counted down to −12 eV, or −17 for Y 4d and Si 3p. A shell may have gaps between its marks, so its centre is a mean and needn't be a level. Weight in a distant band can pull a mark far out, and the centre too.", "Densities of states are of both spins, and are converged to about 5%, except beside narrow peaks and in dips. Those at the Fermi level are averaged over about 0.1 eV, so beside a steep edge they take in its tail.", "The rest of the states lies in shells that aren't named, such as most elements' outer s, or in no orbital, as between the atoms. Most metals' empty p shells aren't projected on, so their neighbours' counts and shares take in part of that weight.", "The d shell of Y is wide enough to take in part of the neighbours' states, so its weight in the filled states and at the Fermi level can be too high.", "These states are calculated without spin–orbit coupling, which would split Pt 5d."], "structure": {"cell": {"a": 10.434, "b": 4.269, "c": 13.742, "beta": 110.61}, "sites": [["Y", "4i", 0.0335, 0, 0.3775], ["Y", "4i", 0.1034, 0, 0.924], ["Y", "4i", 0.2464, 0, 0.2254], ["Pt", "4i", 0.2468, 0, 0.6079], ["Si", "4i", 0.3686, 0, 0.4602], ["Si", "4i", 0.3883, 0, 0.9253], ["Si", "4i", 0.4593, 0, 0.7707]], "relaxed_in": "r²SCAN", "starting_structure": "a calculated one from the Alexandria database"}, "values": {"filled_shells": {"Y 4d": {"electrons_per_atom": 2.1, "centre_eV": -2.31, "lower_mark_eV": -7.0, "upper_mark_eV": -0.2}, "Pt 5d": {"electrons_per_atom": 8.9, "centre_eV": -4.02, "lower_mark_eV": -5.5, "upper_mark_eV": -2.1}, "Si 3p": {"electrons_per_atom": 3.0, "centre_eV": -3.05, "lower_mark_eV": -6.3, "upper_mark_eV": -1.0}}, "states_at_the_fermi_level_per_eV_per_atom": 0.53, "mean_states_per_eV_per_atom_in_ranges_from_the_fermi_level": {"−1.5 to 0 eV": 0.49, "−0.3 to 0 eV": 0.72, "0 to 0.3 eV": 0.36, "0 to 1.5 eV": 0.42}, "shares_at_the_fermi_level_percent": {"Y 4d": 64, "Si 3p": 21, "Pt 5d": 7, "the rest": 9}, "states_at_the_fermi_level_per_eV_per_atom_of_its_element": {"Y 4d": 0.79, "Pt 5d": 0.26, "Si 3p": 0.26}}, "ground_state": {"method": "r²SCAN", "program": "our DFT code", "energy_above_hull_meV_per_atom": 9, "magnetic_order": "none"}, "notes_on_the_results": {"notes": ["Within 1.5 eV of the Fermi level the density of states, per eV and atom and averaged over about 0.1 eV, is highest (0.78) at −0.20 eV. It stays above half of that from −0.47 to +0.13 eV. Within 1.5 eV of the Fermi level it is lowest (0.25) at +0.30 eV."]}, "run_times": {"this_property": ["Our DFT code, r²SCAN single point with density of states (14 atoms, 9×9×9 k-mesh, 17×17×17 k-mesh for the density of states): 7.5 min on 16 vCPUs (AMD EPYC)."]}}